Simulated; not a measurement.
{"formula": "MoSi2", "space_group": "I4/mmm", "property": "the elastic constants, and the bulk, shear and Young's moduli, in a hybrid", "method": {"name": "small strains in a hybrid, starting from the crystal as relaxed in PBE0", "program": "dft", "run_in": "PBE0", "as_run": ["The DFT code strained the relaxed crystal in PBE0. Its stresses are corrected for a coarse k-mesh by runs of r²SCAN. r²SCAN has next to no gap there, so that correction is rough. With unscreened exchange a metal's shear constants may be further off."], "in_general": "The crystal is strained slightly along each independent direction, in the hybrid that relaxed it and its own magnetic order. Each cell's atoms are relaxed on a coarse k-mesh, and r²SCAN's change of stress on a fine one corrects for that, except in a magnetic or correlated insulator, or where a strain nearly closes r²SCAN's gap. The moduli are Hill's means at 0 K. The DFT code relaxes the crystal and each strained cell's atoms, and gives the stresses. Our own scripts combine them and fit the constants.", "caveats": ["Those differ slightly, which adds to the error of any difference between the runs, and can by itself fail a check."]}, "caution": "Some of these results are doubtful; see the notes after them.", "values": {"bulk_modulus_in_GPa": 233, "shear_modulus_in_GPa": 209, "Young's_modulus_in_GPa": 482}, "structure": {"cell": {"a": 3.189, "c": 7.797}, "sites": [["Mo", "2a", 0, 0, 0], ["Si", "4e", 0, 0, 0.3362]], "relaxed_in": "PBE0", "starting_structure": "a measured one from the Crystallography Open Database"}, "notes_on_the_results": {"notes": ["The DFT code strained the relaxed crystal in PBE0. Its stresses are corrected for a coarse k-mesh by runs of r²SCAN. r²SCAN has next to no gap there, so that correction is rough. With unscreened exchange a metal's shear constants may be further off.", "Elastic constants in GPa (atoms relaxed under strains of about 2%, x along a and y in the plane of a and b): C₁₁ = 455, C₁₂ = 121, C₁₃ = 96.1, C₃₃ = 563, C₄₄ = 226, C₆₆ = 213.", "A polycrystal, by Hill's mean: bulk modulus 233 GPa, shear modulus 209 GPa, Young's modulus 482 GPa, Poisson's ratio 0.15.", "With 864 k-points on the coarse mesh in place of 576, the bulk and shear moduli are 233 and 210 GPa, and single strains' stiffnesses move by up to 2%.", "Held at the hybrid's lattice and not its own, and with its atoms relaxed, r²SCAN gives a bulk modulus of 230 GPa and a shear modulus of 202 GPa."], "on_the_method": {"caveats": ["With 864 k-points on the coarse mesh in place of 576, the bulk and shear moduli are 233 and 210 GPa, and single strains' stiffnesses move by up to 2%."]}}, "run_times": {"this_calculation": ["r²SCAN relaxation in a fixed cell for the elastic constants, 5 runs (3 atoms, 23×23×23 k-mesh): from 7 s (3 steps) to 29 s (4 steps) on 16 vCPUs (AMD EPYC), summing to 87 s.", "PBE0 relaxation in a fixed cell for the elastic constants, 4 runs (3 atoms, 576 k-points): from 39 s (2 steps) to 55 s (4 steps) on 16 vCPUs (AMD EPYC), summing to 3.0 min.", "r²SCAN single point for the elastic constants, 8 runs (3 atoms): from 4 s (576 k-points) to 5 s (864 k-points) on 4 vCPUs (AMD EPYC), summing to 37 s.", "r²SCAN single point for the elastic constants, 4 runs (3 atoms, 23×23×23 k-mesh): 4 to 7 s each on 16 vCPUs (AMD EPYC), summing to 22 s.", "PBE0 single point for the elastic constants, 4 runs (3 atoms, 864 k-points): 28 to 70 s each on 16 vCPUs (AMD EPYC), summing to 3.1 min.", "Together these used 2.1 vCPU-hours."]}}